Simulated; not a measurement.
{"formula": "GeTa2O6", "space_group": "Cc", "property": "point defect", "of": {"defect": "interstitial H"}, "method": {"name": "DD-RSH-CAM supercell at one k-point, with the atoms held where r²SCAN left them after a search in PBEsol, and corrected for its size", "program": "VASP 6.6.1, with our DFT code for the band gap and the permittivities, and pydefect 0.10.1 for the correction", "known_error": "Hydrogen's levels were 0.13 eV from measured ones on average in eight semiconductors, though in wide gaps it came out deep where a shallow state is also seen."}, "notes": ["Charges from +1 to −1 were calculated, in a supercell of 72 atoms whose images lie 10.4 Å apart. There, at one mean-value k-point, away from Γ, VASP relaxed twelve defect structures with PBEsol, and then, with r²SCAN, the best at each charge that the defect held. A relaxation stops, often at its first step in the second functional, once it is predicted to gain under 4 meV more in the first or 8 meV in the second, and that gain is counted. One that runs out of steps may have up to 50 meV left. The size correction (after Kumagai and Oba) uses a static permittivity of 20 to 45 by axis.", "Only its likeliest places were calculated, so a lower one may have been missed. Only the nearest neighbours are listed, so longer bonds may be left out.", "The remaining notes are on the crystal's structure and ground state.", "The gap in r²SCAN is typically 20 to 30% too narrow, by our tests."], "values": {"host_band_gap_eV": 3.85, "stable_charges": [1, -1], "transition_levels": [{"charges": "+1/-1", "above_valence_band_eV": 3.09, "below_conduction_band_eV": 0.75}]}, "structure": {"cell": {"a": 16.9, "b": 4.856, "c": 5.547, "beta": 90.03}, "sites": [["Ge", "4a", 0, 0.1912, 0], ["Ta", "4a", 0.1637, 0.2474, 0.3718], ["Ta", "4a", 0.3268, 0.2544, 0.0341], ["O", "4a", 0.0618, 0.0775, 0.2991], ["O", "4a", 0.1348, 0.4578, 0.6354], ["O", "4a", 0.2103, 0.0627, 0.0495], ["O", "4a", 0.2738, 0.436, 0.3448], ["O", "4a", 0.3502, 0.044, 0.7607], ["O", "4a", 0.4235, 0.4244, 0.0804]], "relaxed_in": "r²SCAN", "starting_structure": "a guess, made by putting other elements into another crystal's structure, and relaxing or resizing it with learned potentials"}, "ground_state": {"method": "r²SCAN", "program": "our DFT code", "energy_above_hull_meV_per_atom": 18, "magnetic_order": "none"}, "notes_on_the_results": {"notes": ["VASP then ran DD-RSH-CAM on three of the defect's structures and on the perfect cell, with the atoms held. Those are the states that were stable in r²SCAN or might become so, and the hybrid hasn't tested any other charge. The valence-band top is the perfect cell's highest level, moved by r²SCAN's step from its k-point to the true top, and the gap of 3.8 eV is DD-RSH-CAM's by our DFT code. These values leave out spin–orbit coupling, which narrows the ground state's gap by 0.05 eV. DD-RSH-CAM's share of exact exchange falls from 100% at short range to 19% at long range, which is the inverse of the crystal's electronic permittivity, and is half way between at 0.4 Å. Where a band edge is made of d levels whose shell isn't full, DD-RSH-CAM's gap can be far too wide: by 1 to 3 eV in the monoxides from MnO to NiO (Liu et al., 2020, J. Phys.: Condens. Matter 32, 015502). In our tests it is 0.7 eV too wide in TiO₂, whose shell is empty, and in LiCoO₂, whose cobalt has no moment, it is 6.5 eV where HSE06 gives 4.2.", "As the Fermi level rises through the gap, the defect's charge goes from +1 to −1. (+1/−1) lies 3.09 eV above the valence-band top and 0.75 eV below the conduction-band bottom. It takes more than one electron at once (negative U), and there the charge 0 lies 0.20 eV higher.", "Counting from the valence-band top, the study from r²SCAN's energies, in HSE06's gap of 3.3 eV, has (+1/−1) at 2.59 eV. That puts (+1/−1) 0.71 eV below HSE06's conduction-band bottom.", "At a charge of +1, it has 1 O at 1.04 Å. At a charge of −1, it has 1 Ta at 1.81 Å, 1 Ge at 1.91 Å and 2 O at 2.11 Å, and one O atom has moved 0.8 Å away from it."]}, "run_times": {"this_property": ["Our DFT code, r²SCAN DFPT permittivity and Born charges with their ground state (18 atoms, 72 k-points, further k-points of its own for the field's response): 17 s on 16 vCPUs (AMD EPYC).", "Our DFT code, RPA@r²SCAN dielectric matrix at one q-point with its ground state (18 atoms, 6 k-points, 949 empty bands, 150 eV screening cutoff): 65 s on 16 vCPUs (Intel Xeon).", "Our DFT code, DD-RSH-CAM single point (18 atoms, 36 k-points): 86 s on 16 vCPUs (Intel Xeon).", "Our DFT code, DD-RSH-CAM's screened stand-in single point with band energies (18 atoms, 36 k-points, bands at 3 k-points): 58 s on 16 vCPUs (AMD EPYC).", "Our DFT code, r²SCAN single point (18 atoms, 36 k-points): 17 s on 4 vCPUs (Intel Xeon).", "Our DFT code, HSE06 single point with band energies (18 atoms, 36 k-points, bands at 3 k-points): 93 s on 16 vCPUs (Intel Xeon).", "Our DFT code, r²SCAN single point with band energies (18 atoms, 100 k-points, bands at 4 k-points): 64 s on 4 vCPUs (Intel Xeon).", "Our DFT code, r²SCAN DFPT Γ-point phonons, permittivity and Born charges with their ground state (18 atoms, 72 k-points, further k-points of its own for the field's response): 71 s on 16 vCPUs (AMD EPYC).", "pydefect, finite-size charge corrections, 17 runs: 2 to 3 s each on 4 vCPUs, summing to 37 s.", "Its runs, timed or not, include those on the perfect crystal, and the semilocal search for the defect's structures."]}}